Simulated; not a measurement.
{"formula": "PrGaO3", "space_group": "Pnma", "property": "lattice thermal conductivity", "of": {"temperature_K": 600}, "method": {"name": "the phonons' Boltzmann equation with three-phonon, four-phonon and isotope scattering, and wave-like tunnelling between branches, on forces from r²SCAN", "program": "Our DFT code, phono3py 4.13 and FourPhonon 1.3, with our own scripts for the force constants", "known_error": "In our test of r²SCAN near 300 K on 7 crystals with such strongly damped phonons, it was typically a factor of 1.4 from the measured value, and mostly too low."}, "notes": ["The crystal is taken as perfectly ordered, and any mixing of its elements on one kind of site, as in a solid solution, would usually lower the conductivity, and greatly if their masses differ widely.", "The conductivity is a mean over directions, for the perfect lattice as it is at 0 K, whether or not that survives to this temperature.", "The force constants were fitted to the forces in 70 randomly displaced supercells, with Born charges found by perturbation theory in our DFT code with r²SCAN.", "The strongest bonds set the cubic forces' share, which says little of a loosely held atom.", "The carriers' medians are weighted by the heat that each mode carries, and that of the free path needn't be the product of the other two. These medians follow whichever modes still carry the heat, so more scattering can raise them.", "Branches are counted from the lowest at each wavevector.", "The phonons' mesh has 315 wavevectors, and a listed mode's share of the heat is that of all its equivalent wavevectors together. The modes nearest Γ also stand for the longer waves that the mesh misses, so their shares, and those of the lowest frequencies, depend on the mesh.", "Tunnelling between branches is in the conductivity, and is left out of the shares of the heat and of the medians.", "The 4f levels of Pr, which scatter phonons and hold heat in a real crystal, are left out.", "An element's sites are numbered in the order in which the structure lists them.", "Wavevectors q are in the reciprocal axes of the conventional cell.", "Our tests of these vibrations against measurement had no crystal with a partly filled 4f shell in the core.", "The remaining notes are on the crystal's structure and ground state.", "Pr is calculated as trivalent, with its 4f electrons held in the core, so their moment and levels are left out. Its PAW file is pslibrary's, regenerated with an added f projector that was set by agreement with VASP.", "Pr's filled 4f level can really lie above the anions' bands, and narrow the gap greatly.", "The gap in r²SCAN is usually too narrow, unless a real 4f level lies inside it."], "caution": "Some of these results are doubtful; see the notes after them.", "structure": {"cell": {"a": 5.505, "b": 7.757, "c": 5.477}, "sites": [["Pr", "4c", 0.0358, 0.25, 0.4913], ["Ga", "4a", 0, 0, 0], ["O", "4c", 0.4863, 0.25, 0.5746], ["O", "8d", 0.2178, 0.5403, 0.7187]], "relaxed_in": "r²SCAN", "starting_structure": "a calculated one from the Materials Project"}, "values": {"conductivity_W_per_m_K": 3.1, "conductivity_by_axis_W_per_m_K": {"a": 2.8, "b": 3.1, "c": 3.4}, "isotopically_pure_conductivity_W_per_m_K": 3.1, "conductivity_in_100_nm_grains_W_per_m_K": 2.5, "conductivity_by_axis_within_one_100_nm_grain_W_per_m_K": {"a": 2.4, "b": 2.6, "c": 2.7}, "frequency_below_which_heat_is_carried_in_100_nm_grains_cm-1": {"50%": 71, "90%": 408}, "percent_of_heat_by_the_lowest_three_branches_in_100_nm_grains": 60, "lattice_thermal_diffusivity_mm2_per_s": 0.93, "isochoric_heat_capacity_MJ_per_m3_K": 3.33, "heat_carriers": {"median_free_path_nm": 17, "median_speed_km_per_s": 3.0, "median_lifetime_ps": 5.4, "percent_of_heat_capacity_that_carries_half_the_heat": 0.51}, "frequency_below_which_heat_is_carried_cm-1": {"50%": 64, "90%": 346}, "percent_of_heat_by_frequency_cm-1": {"0 to 50": 37, "50 to 100": 34, "100 to 150": 6, "150 to 200": 4, "200 to 250": 5, "250 to 300": 3, "300 to 350": 2, "350 to 400": 2, "400 to 450": 1, "450 to 500": 2, "over 500": 4}, "percent_of_heat_by_branch": {"1": 19, "2": 29, "3": 20, "4": 2, "5": 2, "6": 1, "7 to 60": 27}, "modes_that_carry_the_most_heat": [{"branch": 3, "at": "q = (0, 0, 1/9)", "equivalent_wavevectors": 2, "frequency_cm-1": 45, "speed_km_per_s": 6.3, "lifetime_ps": 23, "percent_of_heat": 6.2}, {"branch": 3, "at": "q = (0, 1/5, 1/9)", "equivalent_wavevectors": 4, "frequency_cm-1": 71, "speed_km_per_s": 5.9, "lifetime_ps": 7.7, "percent_of_heat": 4.1}, {"branch": 2, "at": "q = (1/7, 0, 0)", "equivalent_wavevectors": 2, "frequency_cm-1": 33, "speed_km_per_s": 3.7, "lifetime_ps": 26, "percent_of_heat": 3.5}, {"branch": 2, "at": "q = (0, 0, 1/9)", "equivalent_wavevectors": 2, "frequency_cm-1": 26, "speed_km_per_s": 3.7, "lifetime_ps": 34, "percent_of_heat": 3.2}, {"branch": 2, "at": "q = (1/7, 0, 1/9)", "equivalent_wavevectors": 4, "frequency_cm-1": 41, "speed_km_per_s": 3.5, "lifetime_ps": 16, "percent_of_heat": 3.1}, {"branch": 3, "at": "q = (0, 1/5, 0)", "equivalent_wavevectors": 2, "frequency_cm-1": 52, "speed_km_per_s": 5.8, "lifetime_ps": 8.5, "percent_of_heat": 2.7}, {"branch": 2, "at": "q = (0, 1/5, 0)", "equivalent_wavevectors": 2, "frequency_cm-1": 33, "speed_km_per_s": 3.7, "lifetime_ps": 21, "percent_of_heat": 2.7}, {"branch": 3, "at": "q = (1/7, 0, 1/9)", "equivalent_wavevectors": 4, "frequency_cm-1": 64, "speed_km_per_s": 5.3, "lifetime_ps": 5.4, "percent_of_heat": 2.4}], "heat_capacity_weighted_anharmonic_linewidth_percent_of_frequency": 6.0, "cubic_forces_at_classical_thermal_displacements_percent_of_harmonic": 20, "four_phonon_percent_of_heat_carrying_phonons_scattering": 10, "tunnelling_percent_of_conductivity": 24}, "ground_state": {"method": "r²SCAN", "program": "our DFT code", "energy_above_hull_meV_per_atom": 0, "magnetic_order_without_4f_moments": "none"}, "notes_on_the_results": {"notes": ["The conductivity would be 9% higher without four-phonon scattering, and unchanged in the relaxation-time approximation.", "Our own correction for the longest sound waves, which phono3py's mesh samples poorly, gives 13% of the conductivity.", "The grains' walls are taken to scatter every phonon. The conductivity in grains includes 0.73 W/(m K) of tunnelling, which was calculated again with the walls' scattering added to the modes' widths. The values by axis within one grain include tunnelling.", "Tunnelling isn't calculated again for the mean values without four-phonon scattering and with one isotope of each element, but is held at 0.73 W/(m K).", "By the fitted force constants, the lowest optical mode at Γ is 88 cm⁻¹, moving the atoms mostly along a, with 88% of its kinetic energy on Pr and 12% on O (12% on O2); and the lowest mode of the waves that double the cell, at q = (0, 1/2, 0), is 68 cm⁻¹, moving the atoms mostly along a, with 74% of its kinetic energy on Pr, 14% on Ga and 12% on O (11% on O2). A mode can be low because its atoms are heavy, so these shares needn't show which atom is held most loosely.", "At 600 K its phonons are strongly damped. Heat then also shifts their frequencies, which is left out, and can change the value by a third or more.", "A separate calculation of its harmonic spectrum, by frozen waves, found no imaginary mode at its own wavevectors.", "The remaining notes are on the crystal's structure and ground state.", "Only estimates put some other structures of this formula higher, so one may still be lower. They rest partly on a stored DFT result in VASP's r²SCAN, shifted by a fit to the scale of our DFT code's r²SCAN, and partly on structures that a learned potential relaxed, and DFT didn't."]}, "run_times": {"this_property": ["Drawing of randomly displaced supercells: 2 s on 4 vCPUs (Intel Xeon).", "Our DFT code, r²SCAN single point, 74 runs: from 15 s (60 atoms, 6 k-points) to 2.6 min (100 atoms, 2×2×2 k-mesh) on 4 vCPUs, summing to 55 min.", "Our DFT code, r²SCAN DFPT permittivity and Born charges with their ground state (20 atoms, 36 k-points, 144-point k-mesh for the field's response in a reduced basis): 2.8 min on 16 vCPUs (Intel Xeon).", "phono3py and FourPhonon, phonon Boltzmann transport with three-phonon scattering and randomly sampled four-phonon processes, after a fit of force constants to given forces (20 atoms, 315 three-phonon q-points): 5.1 min on 16 vCPUs (AMD EPYC).", "Together these used 5.8 vCPU-hours."]}}